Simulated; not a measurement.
{"formula": "Cu6AgSn", "space_group": "P-6m2", "property": "plasma frequency and Fermi velocity", "method": {"name": "r²SCAN", "program": "Our DFT code and BoltzTraP2 26.3.1", "known_error": "In our tests on 28 metals, its plasma frequencies missed the measured ones by 13% in the median and were mostly too high, most of all in the magnets Fe and FeSn, at 1.7 and 2.6 times the measured."}, "notes": ["BoltzTraP2 interpolated the bands from 812 irreducible k-points. The sums over the Fermi surface are at 300 K, without spin–orbit coupling. The plasma frequency is Drude's, unscreened. All electrons are taken to have one mean free path λ, which isn't calculated. Correlations that make electrons heavier are left out.", "The remaining notes are on the crystal's structure and ground state.", "r²SCAN puts grey tin, the reference for Sn, about 0.1 eV per atom too far below white tin, the metal (against the real difference in Mehl et al., arXiv:2010.07168). So a metal's formation energy can be about 0.1 eV too high for each Sn atom, as our fit to measured intermetallics also finds, with a wide scatter. That changes its energy above the hull only where elemental Sn is a competing phase."], "values": {"plasma_frequency_eV": 6.29, "rms_fermi_velocity_1e5_m_per_s": 8.66, "resistivity_times_mean_free_path_1e-16_ohm_m2": 11.8, "lowest_plasma_frequency_eV": 5.56, "highest_plasma_frequency_eV": 7.53, "resistivity_times_mean_free_path_along_best_axis_1e-16_ohm_m2": 8.34, "resistivity_times_mean_free_path_along_worst_axis_1e-16_ohm_m2": 14.8}, "structure": {"cell": {"a": 5.353, "c": 4.332}, "sites": [["Cu", "3j", 0.5086, 0.4914, 0], ["Cu", "3k", 0.8264, 0.1736, 0.5], ["Ag", "1a", 0, 0, 0], ["Sn", "1d", "1/3", "2/3", 0.5]], "relaxed_in": "r²SCAN", "starting_structure": "a calculated one from the Alexandria database"}, "ground_state": {"method": "r²SCAN", "program": "our DFT code", "energy_above_hull_meV_per_atom": 56, "magnetic_order": "none"}, "repeats": [{"of": "a sum over the Fermi surface", "report": ["Fermi surface at 300 K, on the structure that our DFT code relaxed, by BoltzTraP2 on VASP's bands in r²SCAN without spin–orbit coupling.", "The plasma frequency is 5.57 eV in the ab plane and 7.53 along c, with a root mean square of 6.29. The root-mean-square velocity is 8.65 × 10⁵ m/s. On its own k-mesh and at 300 K, this sum has 0.27 states per eV and atom at the Fermi level.", "With one mean free path for all electrons, the resistivity times that path is 14.8 × 10⁻¹⁶ Ω m² in the ab plane and 8.36 along c, with a harmonic mean of 11.8.", "Each run chooses its own uniform k-mesh, which here has 5,200 points, so part of any difference from another run may be the mesh's."], "run_times": {"this_calculation": ["BoltzTraP2, band interpolation and Boltzmann transport, 3 runs (8 atoms, 5 bands): from 9 s (301 irreducible k-points) to 12 s (812 irreducible k-points) on 4 vCPUs (AMD EPYC), summing to 32 s."]}}], "notes_on_the_results": {"notes": ["The plasma frequency is 5.56 eV in the ab plane and 7.53 along c, with a root mean square of 6.29. On their own k-mesh, these sums have 0.27 states per eV and atom at the Fermi level.", "The resistivity times λ is 14.8 × 10⁻¹⁶ Ω m² in the ab plane and 8.34 along c, with a harmonic mean of 11.8.", "The remaining notes are on the crystal's structure and ground state.", "The crystal's relaxation began in space group Amm2 with 8 atoms in the primitive cell, and ended within 0.03 Å of the higher symmetry of space group P-6m2."]}, "run_times": {"this_property": ["Our DFT code, r²SCAN single point with band energies (8 atoms, 420 k-points, bands at 135 k-points): 34 s on 4 vCPUs (AMD EPYC).", "Our DFT code, r²SCAN single point with band energies, 4 runs (8 atoms, 420 k-points): from 13 s (bands at 301 k-points) to 24 s (bands at 812 k-points) on 16 vCPUs (AMD EPYC), summing to 72 s.", "BoltzTraP2, band interpolation and Boltzmann transport, 3 runs (8 atoms, 5 bands): from 12 s (135 irreducible k-points) to 16 s (812 irreducible k-points) on 4 vCPUs (AMD EPYC), summing to 41 s.", "Together these used 24 vCPU-minutes."]}}